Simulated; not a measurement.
{"formula": "Gd6PoO12", "space_group": "R-3", "property": "relaxed structure and formation energy", "method": {"name": "r²SCAN", "program": "our DFT code", "known_error": "On oxides and halides in our tests, it missed measured formation enthalpies by 0.07 eV per atom and volumes by 1% on average."}, "notes": ["DFT took every step of the relaxation. No distortion of lower symmetry was looked for, except any that an order of spins or orbitals brings, so the crystal may be unstable against one.", "The values with spin–orbit coupling rest on a further run, with no atom moved and the spins started along c. All the others leave it out. In our tests on six compounds, our DFT code and VASP differed by 0.01 eV per atom on average in the coupling's effect on the formation energy.", "The hull is built from a list of measured and predicted phases of these elements, in the same method. Most of those were relaxed by a learned potential and then loosely by DFT, which in a few left the potential's cell as it was.", "Without spin–orbit coupling, which lowers free atoms of Tl, Pb, Bi and Po, the cohesive energy is too high.", "The density takes Po's mass number as 209.", "A label such as O1 counts that element's sites, in the structure's order.", "Our list of phases has no other structure of this formula, so none was compared.", "Nearly all the compounds of Po from which the hull is built are copies of like elements' compounds, so a missing competing phase is likelier than usual.", "Polonium has no stable isotope, so this crystal is radioactive.", "r²SCAN can choose the wrong magnetic order, or give one to a crystal that really has none."], "caution": "Some of these results are doubtful; see the notes after them.", "values": {"formation_energy_eV_per_atom": -3.186, "energy_above_hull_meV_per_atom": 0, "cohesive_energy_eV_per_atom": 6.36, "band_gap_eV": 1.53, "gap_is_direct": false, "least_direct_gap_eV": 1.64, "density_g_per_cm3": 8.08, "volume_Å3_per_atom": 14.55, "magnetic_order": "antiferromagnetic", "kind_of_order_is_decided_in_this_method": true, "net_moment_μB_per_formula_unit": 0.0, "formation_energy_with_spin_orbit_eV_per_atom": -3.147, "band_gap_with_spin_orbit_eV": 1.54, "dimensions_of_bonding": 3, "is_polar": false, "nearest_neighbours_Å": {"Po–O": 2.06, "Gd–O": 2.24}, "neighbours": {"Gd": "7 O at 2.24 to 2.71 Å", "Po": "6 O at 2.06 Å [PoO₆ octahedron, angles 85 to 95°]", "O1": "4 Gd at 2.24 to 2.33 Å", "O2": "1 Po at 2.06 Å and 3 Gd (1 at 2.41, 1 at 2.46 and 1 at 2.71 Å)"}, "shortest_distances_of_other_pairs_Å": {"Gd–Gd": 3.61, "Gd–Po": 3.7}, "lowest_mixture_of_other_formulas": [{"formula": "Gd2O3", "space_group": "Ia-3", "share_of_atoms": 0.526, "formation_energy_eV_per_atom": -3.722, "structure_is_from": "the Materials Project"}, {"formula": "Gd2PoO6", "space_group": "P2_12_12_1", "share_of_atoms": 0.474, "formation_energy_eV_per_atom": -2.462, "structure_is_by_analogy": true}], "energy_above_that_mixture_meV_per_atom": -61}, "structure": {"cell": {"a": 10.019, "c": 9.541}, "sites": [["Gd", "18f", 0.041, 0.2528, 0.6432], ["Po", "3a", 0, 0, 0], ["O", "18f", 0.0325, 0.2232, 0.4007], ["O", "18f", 0.042, 0.1927, 0.8877]], "relaxed_in": "r²SCAN", "before_relaxation": {"source": "a guess, made by putting other elements into another crystal's structure, with its cell estimated from like compounds, by learned potentials and a fit to DFT's volumes", "space_group": "R-3", "cell": {"a": 10.008, "c": 9.54}, "sites": [["Gd", "18f", 0.0431, 0.2537, 0.6452], ["Po", "3a", 0, 0, 0], ["O", "18f", 0.0337, 0.2247, 0.402], ["O", "18f", 0.0404, 0.1824, 0.8901]]}}, "notes_on_the_results": {"notes": ["Through its 7 O, Gd shares edges with 8 Gd and 1 Po, and corners with 2 Gd and 1 Po. Through its 6 O, Po shares edges with 6 Gd, and corners with 6 Gd.", "The formation energy is relative to ferromagnetic hcp Gd, simple cubic Po and O₂ molecules.", "The relaxed crystal is itself among the listed phases, one built by analogy with a form of Y₆TeO₁₂.", "The band gap is indirect, from a point near k = (0.44, −0.33, 0.29) to Γ. The least direct gap lies at a point near k = (0, 0, 0.09). Here k is in the reciprocal axes of the conventional cell.", "Spin–orbit coupling narrows the gap in r²SCAN little, if at all. In our tests on such compounds of Pb, Bi or Po, that gap was typically 20 to 30% narrower than HSE06's, which may itself be too wide."]}, "run_times": {"relaxation_and_ground_state": ["Our DFT code, r²SCAN single point, 4 runs (19 atoms, spin-polarised): from 66 s to 1.8 min (both of those: 54 k-points, light settings) on 4 vCPUs (Intel Xeon), summing to 5.7 min.", "Our DFT code, r²SCAN single point, 16 runs (spin-polarised): from 27 s (38 atoms, 3×3×3 k-mesh, light settings) to 3.9 min (19 atoms, 160 k-points) on 16 vCPUs (Intel Xeon), summing to 18 min.", "Our DFT code, r²SCAN relaxation (19 atoms, 54 k-points, spin-polarised, 8 steps): 1.9 min on 16 vCPUs (Intel Xeon).", "Our DFT code, r²SCAN single point with band energies, 3 runs (19 atoms, 160 k-points, spin-polarised): from 1.7 min (bands at 33 k-points) to 2.2 min (bands at 22 k-points) on 16 vCPUs (Intel Xeon), summing to 6.1 min.", "Our DFT code, r²SCAN single point with band energies (19 atoms, 3×3×3 k-mesh, bands at 11 k-points, spin-polarised): 56 s on 4 vCPUs (AMD EPYC).", "Our DFT code, r²SCAN+SOC single point with band energies (19 atoms, 3×3×3 k-mesh, bands at 11 k-points): 5.6 min on 16 vCPUs (Intel Xeon).", "Together these used 8.9 vCPU-hours."]}}